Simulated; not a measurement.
{"formula": "TbRh2Si2", "space_group": "I4/mmm", "property": "surface energy and work function", "of": {"face": "(0 0 1)", "termination": "half a plane of Tb, with Si at 1.22 Å beneath it as cut"}, "method": {"name": "r²SCAN on a slab", "program": "our DFT code", "known_error": "In our r²SCAN tests, work functions were 0.2 eV too low on average and up to 0.7 (37 faces of 16 crystals), and five elements' mean surface energies within 21% of measurement; compounds' are untested."}, "notes": ["The surface stress is rough: in our test on one face of a metal, it went from 0.8 to 1.9 N/m with the mesh and the thickness.", "The cut leaves half of one plane on each side, and a face that ends in a whole plane can have very different values.", "The cut breaks 24.5 Tb–Rh (3.21 Å), 24.5 Tb–Si (3.11 Å) and 6.1 Si–Si (2.44 Å) bonds per nm², for the two new faces together.", "The slab is bare and stoichiometric. A learned potential (PET-OMat) chose its cut and starting positions, from which r²SCAN relaxed it. A reconstruction may have been missed, and no other thickness was tried.", "The remaining notes are on the crystal's structure and ground state.", "Tb is calculated as trivalent, with its 4f electrons held in the core, so their moment and levels are left out. Its PAW file is pslibrary's, regenerated with an added f projector that was set by agreement with VASP."], "structure": {"cell": {"a": 4.041, "c": 9.962}, "sites": [["Tb", "2a", 0, 0, 0], ["Rh", "4d", 0, 0.5, 0.25], ["Si", "4e", 0, 0, 0.3774]], "relaxed_in": "r²SCAN", "starting_structure": "a measured one from the Crystallography Open Database", "slab": {"atoms": 30, "thickness_A": 14.9, "surface_cell": {"a": 4.04, "b": 8.08, "gamma": 90.0}}}, "values": {"surface_energy_J_per_m2": 1.75, "work_function_eV": 2.8, "tensile_surface_stress_averaged_over_directions_N_per_m": 0.6, "outer_atoms_move_out_from_slab_middle_A": {"Tb": -0.37}}, "ground_state": {"method": "r²SCAN", "program": "our DFT code", "energy_above_hull_meV_per_atom": 0, "magnetic_order_without_4f_moments": "none"}, "notes_on_the_results": {"notes": ["Another cut of this face gives 1.68 J/m², as the mean of its two sides."]}, "run_times": {"this_property": ["The learned potential PET-OMat, first guess at the structure, which DFT may not use (5 atoms): 16 s on 4 vCPUs (AMD EPYC).", "The learned potential PET-OMat, screening and relaxations of candidate slabs, 3 runs (at most 112 atoms): from 38 s (1 face) to 1.9 min (13 faces) on 16 vCPUs (AMD EPYC), summing to 3.5 min.", "Our DFT code, r²SCAN relaxation in a fixed cell, 5 runs (cell with vacuum): from 21 s (15 atoms, 81 k-points, 5 steps) to 62 s (40 atoms, 36 k-points, 6 steps) on 16 vCPUs (AMD EPYC), summing to 3.7 min.", "Our DFT code, r²SCAN single point, 4 runs: from 14 s (5 atoms, 14×14×14 k-mesh) to 64 s (5 atoms, 2,548 k-points) on 4 vCPUs (AMD EPYC), summing to 3.0 min.", "Our DFT code, r²SCAN single point, 6 runs: from 18 s (10 atoms, 1,372 k-points) to 63 s (30 atoms, 98 k-points, cell with vacuum) on 16 vCPUs (AMD EPYC), summing to 4.4 min.", "Together these used 3.3 vCPU-hours.", "These runs were for 5 cuts of its faces together."]}}